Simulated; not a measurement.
{"formula": "SnN2Se2", "space_group": "C2/m", "property": "relaxed structure and formation energy", "method": {"name": "r²SCAN+rVV10", "program": "dft", "known_error": "On layered crystals in our tests, it missed measured formation enthalpies by 0.08 eV per atom and volumes by 1.9% on average. Its competing phases and elements may have used any of our builds. Put on one zero, their energies agreed within 0.13 meV per atom in nine of ten, but about one magnetic run in fifty ended in another state."}, "notes": ["A learned potential took the relaxation's first steps, and DFT finished it. No distortion of lower symmetry was looked for, except any that an order of spins or orbitals brings, so the crystal may be unstable against one.", "The values with spin–orbit coupling rest on a further run, with no atom moved. All the others leave it out.", "The hull is built from a list of measured and predicted phases of these elements, in the same method. Most of those were relaxed by a learned potential and then loosely by DFT, which in a few left the potential's cell as it was.", "Our list of phases has no other structure of this formula, so none was compared."], "caution": "Some of these results are doubtful; see the notes after them.", "values": {"formation_energy_eV_per_atom": -0.269, "energy_above_hull_meV_per_atom": 16, "cohesive_energy_eV_per_atom": 3.96, "band_gap_eV": 1.05, "gap_is_direct": false, "least_direct_gap_eV": 1.41, "density_g_per_cm3": 4.1, "volume_Å3_per_atom": 24.66, "magnetic_order": "none", "formation_energy_with_spin_orbit_eV_per_atom": -0.266, "band_gap_with_spin_orbit_eV": 1.03, "least_direct_gap_with_spin_orbit_eV": 1.39, "dimensions_of_bonding": 2, "is_polar": false, "nearest_neighbours_Å": {"N–N": 1.09, "Sn–Se": 2.71}, "neighbours": {"Sn": "6 Se at 2.71 Å [SnSe₆ octahedron]", "N": "1 N at 1.09 Å", "Se": "3 Sn at 2.71 Å"}, "shortest_distances_of_other_pairs_Å": {"Sn–Sn": 3.81}, "lowest_mixture_of_other_formulas": [{"formula": "SnSe2", "space_group": "P-3m1", "share_of_atoms": 0.6, "formation_energy_eV_per_atom": -0.443, "structure_is_from": "the Materials Project"}, {"formula": "N2", "space_group": "P4_2/mnm", "share_of_atoms": 0.4, "formation_energy_eV_per_atom": -0.047, "structure_is_from": "the Materials Project"}], "energy_above_that_mixture_meV_per_atom": 16}, "structure": {"cell": {"a": 6.612, "b": 3.814, "c": 9.873, "beta": 97.88}, "sites": [["Sn", "2a", 0, 0, 0], ["N", "4i", 0.0544, 0, 0.463], ["Se", "4i", 0.3662, 0, 0.1611]], "relaxed_in": "r²SCAN+rVV10", "before_relaxation": {"source": "a calculated one from the Alexandria database", "space_group": "C2/m", "cell": {"a": 6.713, "b": 3.87, "c": 11.308, "beta": 93.32}, "sites": [["Sn", "2a", 0, 0, 0], ["N", "4i", 0.0487, 0, 0.4618], ["Se", "4i", 0.3471, 0, 0.1412]]}}, "notes_on_the_results": {"notes": ["Through its 6 Se, Sn shares edges with 6 Sn. That count leaves out N.", "The strongest bonds, judged by their lengths, form layers and separate N₂ groups, and the shortest contact between those is N–N at 3.22 Å. That joins two of one kind of part, and not parts of different kinds.", "The formation energy is relative to grey Sn, N₂ molecules and trigonal Se.", "No moments survive from a start with parallel spins.", "The band gap is indirect, from a point near k = (0.25, 0, −0.4) to the zone-boundary point k = (0.5, 0.5, 0). The least direct gap lies at the zone-boundary point k = (0.5, 0.5, 0). Here k is in the reciprocal axes of the conventional cell.", "At its size, the gap in r²SCAN+rVV10 is typically 20 to 40% too narrow, by our tests, and can be under half the real one."]}, "run_times": {"relaxation_and_ground_state": ["The learned potential PET-MAD, first guess at the structure, which DFT may not use (5 atoms): 11 s on 4 vCPUs (Intel Xeon).", "r²SCAN+rVV10 single point, 2 runs (5 atoms): 6 s (50 k-points) and 10 s (72 k-points, spin-polarised) on 4 vCPUs (AMD EPYC).", "r²SCAN+rVV10 relaxation, 2 runs (5 atoms, 72 k-points): 8 s (2 steps) and 19 s (9 steps) on 4 vCPUs (AMD EPYC).", "r²SCAN+rVV10 relaxation (5 atoms, 300 k-points, 4 steps): 7 s on 16 vCPUs (AMD EPYC).", "r²SCAN+rVV10 single point with band energies, 3 runs (5 atoms, 72 k-points): from 7 s (bands at 45 k-points) to 11 s (bands at 166 k-points) on 4 vCPUs (AMD EPYC), summing to 25 s.", "r²SCAN+rVV10+SOC single point with band energies (5 atoms, 50 k-points, bands at 11 k-points): 11 s on 4 vCPUs (AMD EPYC).", "Together these used 7.9 vCPU-minutes."]}}